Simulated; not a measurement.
{"step": "C2H5* → C2H4* + H*", "face": "CoSi(100)", "about": "Part of a network of reactions for the thermal atomic layer deposition of CoSi on itself. The slab was cut from the crystal at rev-vdW-DF2's lattice (a = 4.419 Å), and is 7.5 Å thick, with its lowest 50% of atoms held and Co and Si outermost. In rev-vdW-DF2 it had the lowest surface energy, by only 1 to 3%, of 29 endings of 6 low-index faces that aren't polar, each in its smallest cell, at chemical potentials midway between those of the film's equilibria with its two neighbouring solids. In rev-vdW-DF2's tests of this slab with Cl, CO and an adatom, a finer k-mesh than the energies' moved an energy of adsorption by up to 0.008 eV (0.5%), a wider cell (where the site was the same) by 0.005 eV (0.3%), and more held layers by 0.01 eV (0.7%), where the percentages are of those energies' mean size. The clean slab has no moment in rev-vdW-DF2, but r²SCAN+rVV10 has a magnetic state that is 20 meV an atom lower, which isn't used.", "method": "Plane-wave PAW DFT in our DFT code. rev-vdW-DF2 made the structures and vibrations, from starts that learned potentials proposed, and r²SCAN+rVV10, optB88-vdW and RPBE are single points on those structures. optB88-vdW is close kin to rev-vdW-DF2, so their agreement shows little, and RPBE has no dispersion, so it binds large fragments too weakly. A star marks what is adsorbed. Each fragment is alone in its cell on a clean face, where a film that grows is crowded and rough. Energies are electronic, with no zero-point energy unless they say so. The slab is Co48Si48, with its lowest 48 atoms held, in a cell of 1.17 nm² by 25 Å, with a dipole correction. Its k-mesh is 2×2 shifted for structures and 3×3 for energies, which are extrapolated from a Gaussian smearing of 0.2 eV. Each energy had a search for lower electronic states. rev-vdW-DF2's also tested for a magnet, and the other methods have spin only where it found one. Wavenumbers are with the slab held still, so by the reduced mass the stretch of a bond to one of its atoms is too low, by up to about half where that atom is much the lighter. Reactants and products are each at their lowest found, and apart, from runs that aren't among those timed here. Atoms count as bonded within 1.22 times the sum of their covalent radii plus 0.1 Å, and hollows of different stacking aren't told apart.", "search": "The learned potential PET-MAD began 18 scans and 40 guesses with the bonds half made, and refined the lowest, which it also tried at 24 other places. Another learned potential climbed from 32 copies of the lowest tops. DFT tried 3 of the lowest paths, and a lower one may exist. Moves between sites and conformers are taken to be faster than the step. One calculator jumped between all these structures, which is the likely cause of any warning on its trajectory's energy.", "known_errors": ["Against 15 barriers of small molecules on Ru, Rh, Ir and NiAl, derived from measurements (three are those of functionals that match molecular beams, one of them RPBE), the mean absolute error was 0.41 eV (46% of the mean size) in rev-vdW-DF2, 0.50 (55%) in r²SCAN+rVV10, 0.35 (39%) in optB88-vdW and 0.16 (18%) in RPBE. On average rev-vdW-DF2 put the 7 from the gas 0.56 eV (77%) too low, the 5 splittings on the surface 0.29 eV (31%) too low and the 3 recombinations 0.28 eV (22%) too high. In rev-vdW-DF2, 29 differences between them of over 0.2 eV (0.87 on average) were 58% off, and 86% had the right sign. So rev-vdW-DF2 missed our pass mark (0.2 eV and 25%, with differences under 50% off and 85% right in sign). RPBE met it. Trends between faces are barely tested. No measured case had a halogen, a precursor or a large ligand, or was on Mo or a silicide.", "A random 162 steps were searched again on PET-MAD alone, about three times as hard and from another seed. In rev-vdW-DF2 its top was over 0.1 eV lower (about 14% of a typical barrier) in 24, and that much higher in 11. Only 10 of the lower ones were converged saddles that lead to the products, and those were at most 0.5 eV lower.", "As a test of the program alone, VASP made r²SCAN+rVV10 single points on the same structures for 1099 steps of smaller fragments without spin. Its barriers differed from our DFT code's by a mean 0.004 eV (0.6% of their mean size), and by at most 0.03."], "outcome": "The top is a saddle that was converged on DFT's forces, with a negative curvature along its mode. DFT relaxations from its two sides gave the structures before and after it. Those could stop at 0.05 eV/Å, so either may be a shelf and no true minimum.", "top_above_the_reactants_eV": {"rev-vdW-DF2": 0.64, "r²SCAN+rVV10": 0.7, "optB88-vdW": 0.75, "RPBE": 0.76, "range": "0.12 eV, 17% of their mean size (0.11 eV without RPBE)"}, "reaction_energy_eV": {"rev-vdW-DF2": 0.06, "r²SCAN+rVV10": 0.11, "optB88-vdW": 0.1, "RPBE": 0.14, "range": "0.08 eV, 78% of their mean size (0.05 eV without RPBE)", "signs": "agree"}, "rates": {"about": "By transition-state theory, at kT/h over the highest in free energy of the top and the two sides, with no tunnelling, diffusion or count of equivalent paths. Where two fragments meet, a constant is per site, and is to be multiplied by both coverages. The adsorbate's atoms vibrate harmonically on a rigid slab, with imaginary modes and those under 50 cm⁻¹ raised to that, which understates the entropy of what is loosely bound.", "°C": [200, 300, 400], "forward": {"rev-vdW-DF2_zero_point_change_to_the_top_eV": -0.11, "rev-vdW-DF2_prefactor_over_the_top_at_300_°C_per_s": "7.1e+12", "log10_rate_constant_per_s": {"rev-vdW-DF2": [7.1, 8.2, 8.9], "r²SCAN+rVV10": [6.6, 7.7, 8.5], "optB88-vdW": [6.0, 7.3, 8.1], "RPBE": [5.9, 7.2, 8.1], "range": [1.2, 1.0, 0.8], "range_without_RPBE": [1.1, 0.9, 0.8]}}, "backward": {"rev-vdW-DF2_zero_point_change_to_the_top_eV": -0.01, "rev-vdW-DF2_prefactor_over_the_top_at_300_°C_per_s": "5.3e+12", "log10_rate_constant_per_s": {"rev-vdW-DF2": [6.6, 7.7, 8.5], "r²SCAN+rVV10": [6.6, 7.7, 8.5], "optB88-vdW": [6.0, 7.2, 8.0], "RPBE": [6.2, 7.4, 8.2], "range": [0.6, 0.5, 0.5], "range_without_RPBE": [0.6, 0.5, 0.5]}}}, "in_rev-vdW-DF2": {"apart": {"C2H5*": "C to 1 Si; H to 1 Co", "C2H4*": "C to 1 Co (×2)", "H*": "H to 1 Co and 1 Si"}, "along_the_path": {"before": {"eV_against_the_top_on_the_structures_mesh": -0.24, "parting_C4–H5_Å": 1.18, "bonded": "C to 1 Co (×2); H to 1 Co"}, "top": {"eV_against_the_top_on_the_structures_mesh": 0.0, "parting_C4–H5_Å": 1.53, "bonded": "C to 1 Co (×2); H to 1 Co"}, "after": {"eV_against_the_top_on_the_structures_mesh": -0.26, "parting_C4–H5_Å": 2.44, "bonded": "C to 1 Co (×2); H to 2 Co"}}, "at_the_top": {"bonds_to_the_slab_Å": {"C1–Co(s)": [2.06], "C4–Co(s)": [2.1], "H5–Co(s)": [1.58]}, "own_bonds_Å": {"C1–H2": 1.09, "C1–H3": 1.09, "C1–C4": 1.43, "C4–H6": 1.1, "C4–H7": 1.09}, "bader_charge_e": -0.17, "bader_charges_e": {"C1": -0.15, "H2": 0.04, "H3": 0.02, "C4": -0.11, "H5": -0.07, "H6": 0.05, "H7": 0.04}, "work_function_eV": {"clean": 4.79, "with_it": 4.41}, "d_band_centre_of_the_bonded_atoms_when_clean_eV": -1.05, "largest_move_of_a_slab_atom_Å": 0.26, "wavenumbers_cm-1": "820i 83 126 128 339 490 513 750 836 964 966 1071 1156 1197 1404 1447 1653 2988 2997 3062 3089", "structure_Å": "C1 0.00 0.00 2.08; H2 -0.40 -0.97 2.38; H3 -0.65 0.84 2.34; C4 1.41 0.22 2.14; H5 2.18 0.04 0.82; H6 2.04 -0.57 2.57; H7 1.77 1.23 2.35; Co(s) 0.74 -0.05 0.17"}}, "run_times": ["a search for a fragment's poses with the learned potential PET-MAD (103 atoms): 315 s on 16 vCPUs (AMD EPYC).", "a search for a step's saddles with the learned potential PET-MAD (103 atoms): 782 s on 16 vCPUs (AMD EPYC).", "rev-vdW-DF2 search for a saddle and its ends in our DFT code, with the learned potential PET-MAD choosing the steps (103 atoms): 1,323 s on 16 vCPUs (AMD EPYC).", "rev-vdW-DF2 relaxation of a slab in our DFT code (96 atoms): 26 s on 16 vCPUs (AMD EPYC).", "rev-vdW-DF2 single point on a slab in our DFT code, with a search for lower electronic states, 3 runs (96 to 103 atoms): 18 to 699 s each on 16 vCPUs (AMD EPYC).", "r²SCAN+rVV10 single point on a slab in our DFT code, with a search for lower electronic states, 2 runs (96 to 103 atoms): 173 to 243 s each on 16 vCPUs (AMD EPYC).", "optB88-vdW single point on a slab in our DFT code, with a search for lower electronic states, 2 runs (96 to 103 atoms): 42 to 85 s each on 16 vCPUs (AMD EPYC).", "RPBE single point on a slab in our DFT code, with a search for lower electronic states, 2 runs (96 to 103 atoms): 36 to 66 s each on 16 vCPUs (AMD EPYC).", "searches for saddles and their ends with a learned potential, and not DFT (103 atoms): 18 s on one shared H100.", "rev-vdW-DF2 force constants of an adsorbate by finite differences in our DFT code, 2 runs (103 atoms): 363 to 661 s each on 16 vCPUs (AMD EPYC)."]}